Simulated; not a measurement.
{"formula": "LaBi3O4Br4", "space_group": "Amm2", "property": "relaxed structure and formation energy", "method": {"name": "r²SCAN+rVV10", "program": "dft", "known_error": "On layered crystals in our tests, it missed measured formation enthalpies by 0.08 eV per atom and volumes by 1.9% on average. Its competing phases and elements may have used any of our builds. Put on one zero, their energies agreed within 0.13 meV per atom in nine of ten, but about one magnetic run in fifty ended in another state."}, "notes": ["The values with spin–orbit coupling rest on a further run, with no atom moved. All the others leave it out. In our tests on four compounds of Pb, formation energies lay 0.12 eV per atom below measured enthalpies on average without the coupling, and 0.03 below with it.", "The hull is built from a list of measured and predicted phases of these elements, in the same method. Most of those were relaxed by a learned potential and then loosely by DFT, which in a few left the potential's cell as it was.", "Without spin–orbit coupling, which lowers free atoms of Tl, Pb, Bi and Po, the cohesive energy is too high.", "A label such as Bi1 counts that element's sites, in the structure's order.", "Our list of phases has no other structure of this formula, so none was compared.", "Without spin–orbit coupling, a wide gap in r²SCAN+rVV10 of an oxide of Bi is typically within about 10% of the measured edge of absorption.", "With spin–orbit coupling a gap in r²SCAN+rVV10 is usually too narrow, so it needn't be nearer the real one than the gap without."], "caution": "Some of these results are doubtful; see the notes after them.", "values": {"formation_energy_eV_per_atom": -1.802, "energy_above_hull_meV_per_atom": 4, "cohesive_energy_eV_per_atom": 4.23, "band_gap_eV": 2.62, "gap_is_direct": false, "least_direct_gap_eV": 2.72, "density_g_per_cm3": 7.56, "volume_Å3_per_atom": 21.04, "magnetic_order": "none", "formation_energy_with_spin_orbit_eV_per_atom": -1.686, "band_gap_with_spin_orbit_eV": 2.19, "least_direct_gap_with_spin_orbit_eV": 2.3, "dimensions_of_bonding": 2, "is_polar": true, "nearest_neighbours_Å": {"Bi–O": 2.25, "La–O": 2.41, "La–Br": 3.13, "Bi–Br": 3.19}, "neighbours": {"La": "4 O (2 at 2.41 and 2 at 2.46 Å), 5 Br (4 at 3.13 and 1 at 3.85 Å) and 4 Bi at 3.80 Å [1 more Br at 4.13 Å]", "Bi1": "4 O (2 at 2.25 and 2 at 2.30 Å) and 4 Br at 3.26 Å", "Bi2": "4 O (1 at 2.30, 2 at 2.33 and 1 at 2.35 Å) and 4 Br (2 at 3.19 and 2 at 3.24 Å) [BiO₄Br₄ square antiprism]", "O1": "4 Bi (2 at 2.30 and 2 at 2.35 Å)", "O2": "2 Bi at 2.30 Å and 2 La at 2.41 Å", "O3": "3 Bi (1 at 2.25 and 2 at 2.33 Å) and 1 La at 2.46 Å", "Br1": "4 Bi at 3.24 Å and 1 La at 3.85 Å", "Br2": "4 Bi at 3.19 Å", "Br3": "2 La at 3.13 Å and 2 Bi at 3.26 Å"}, "shortest_distances_of_other_pairs_Å": {"Bi–Bi": 3.69, "La–La": 3.98}, "lowest_mixture_of_other_formulas": [{"formula": "BiOBr", "space_group": "P4/nmm", "share_of_atoms": 0.5, "formation_energy_eV_per_atom": -1.293, "structure_is_from": "the Materials Project"}, {"formula": "LaBiO2Br2", "space_group": "P2_1/m", "share_of_atoms": 0.5, "formation_energy_eV_per_atom": -2.319, "structure_is_from": "our own calculations"}], "energy_above_that_mixture_meV_per_atom": 4}, "structure": {"cell": {"a": 3.976, "b": 7.924, "c": 16.033}, "sites": [["La", "2a", 0, 0, 0], ["Bi", "2a", 0, 0, 0.4872], ["Bi", "4e", 0.5, 0.2468, 0.839], ["O", "2b", 0.5, 0, 0.4149], ["O", "2b", 0.5, 0, 0.9149], ["O", "4d", 0, 0.2422, 0.4141], ["Br", "2a", 0, 0, 0.2403], ["Br", "2a", 0, 0, 0.7426], ["Br", "4e", 0.5, 0.2469, 0.0888]], "relaxed_in": "r²SCAN+rVV10", "before_relaxation": {"source": "a calculated one, made by putting other elements into a structure from the Materials Project or the Crystallography Open Database and relaxing it with the learned potential PET-OMat", "space_group": "Amm2", "cell": {"a": 3.983, "b": 7.943, "c": 18.652}, "sites": [["La", "2a", 0, 0, 0], ["Bi", "2a", 0, 0, 0.4925], ["Bi", "4e", 0.5, 0.2486, 0.8609], ["O", "2b", 0.5, 0, 0.4289], ["O", "2b", 0.5, 0, 0.9282], ["O", "4d", 0, 0.2427, 0.4279], ["Br", "2a", 0, 0, 0.2743], ["Br", "2a", 0, 0, 0.7743], ["Br", "4e", 0.5, 0.2432, 0.0846]]}}, "notes_on_the_results": {"notes": ["DFT reaches this structure both by itself and after a learned potential has taken the relaxation's first steps. No distortion of lower symmetry was looked for, except any that an order of spins or orbitals brings, so the crystal may be unstable against one.", "The crystal's relaxation moved far from the starting structure.", "Through its 4 O and 5 Br, La shares faces with 2 La and 2 Bi, edges with 4 Bi, and corners with 8 Bi. Through its 4 O and 4 Br, Bi1 shares faces with 2 La and 2 Bi, edges with 4 Bi, and corners with 4 La. Through its 4 O and 4 Br, Bi2 shares faces with 4 Bi, edges with 2 La and 2 Bi, and corners with 2 La and 4 Bi.", "The strongest bonds, judged by their lengths, form layers, and the shortest contact between those is Br–Br at 3.70 Å.", "The formation energy is relative to double hcp La, rhombohedral Bi, O₂ molecules and solid Br₂.", "The relaxed crystal is itself among the listed phases, one built by analogy with a form of LaGd₃O₄Br₄.", "No moments survive from a start with parallel spins.", "The band gap is indirect, from the zone-boundary point k = (0.5, 0, 1) to the zone-boundary point k = (0, 0, 1). The least direct gap lies at the zone-boundary point k = (0, 0, 1). Here k is in the reciprocal axes of the conventional cell."]}, "run_times": {"relaxation_and_ground_state": ["r²SCAN+rVV10 single point, 3 runs (12 atoms): from 9 s to 17 s (both of those: 32 k-points, spin-polarised) on 4 vCPUs, summing to 38 s.", "r²SCAN+rVV10 relaxation, 4 runs (12 atoms): from 18 s (24 k-points, 6 steps) to 33 s (168 k-points, 2 steps) on 4 vCPUs (Intel Xeon), summing to 89 s.", "r²SCAN+rVV10 single point with band energies, 2 runs (12 atoms, 32 k-points): 8 s (bands at 15 k-points) and 15 s (bands at 63 k-points) on 4 vCPUs (Intel Xeon 6975P-C).", "r²SCAN+rVV10+SOC single point with band energies (12 atoms, 24 k-points, bands at 9 k-points): 44 s on 4 vCPUs (Intel Xeon Platinum 8488C).", "r²SCAN+rVV10+SOC single point with band energies (12 atoms, 24 k-points, with a search for the band edges over many further k-points): 18 s on 16 vCPUs (Intel Xeon).", "Together these used 18 vCPU-minutes."]}}